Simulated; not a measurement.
{"formula": "Mg2Sn2As3P", "space_group": "C2", "property": "piezoelectric response", "method": {"name": "r²SCAN+rVV10, from the Berry phases and stresses of strained cells, the Born charges and the vibrations at Γ, at 0 K, with the response to a field in r²SCAN", "program": "dft", "known_error": "In our tests of r²SCAN on three crystals like wurtzite, d₃₃ was 2 to 20% from the measured one, and a soft crystal's coefficients, or those whose electrons' and atoms' parts largely cancel, can be much further off."}, "notes": ["The coefficients are the independent ones of one domain, in Voigt's notation, with x along a and y in the plane of a and b. e is for a held strain, and d for a free crystal.", "The values leave out spin–orbit coupling.", "The remaining notes are on the crystal's structure and ground state.", "The gap in r²SCAN+rVV10 is typically 20 to 30% too narrow, by our tests."], "caution": "Some of these results are doubtful; see the notes after them.", "values": {"largest_longitudinal_e_C_per_m2": 0.11, "largest_longitudinal_d_pC_per_N": 1.6, "largest_shear_d_pC_per_N": 2.9, "size_of_hydrostatic_d_pC_per_N": 0.3, "largest_longitudinal_g_mV_m_per_N": 15.7, "largest_thickness_coupling_k2_percent": 0.1, "largest_shear_thickness_coupling_k2_percent": 0.3, "largest_clamped_film_e31f_C_per_m2": 0.13, "largest_harvesting_figure_GPa": 0.2, "e_C_per_m2": {"e14": -0.04, "e16": 0.09, "e21": 0.06, "e22": 0.01, "e23": -0.11, "e25": -0.05, "e34": -0.06, "e36": -0.06}, "d_pC_per_N": {"d14": -1.3, "d16": 2.5, "d21": 0.9, "d22": 0.5, "d23": -1.7, "d25": -1.0, "d34": -1.6, "d36": -1.7}, "elastic_constants_GPa": {"C11": 91.5, "C12": 46.8, "C13": 33.3, "C22": 80.8, "C23": 46.0, "C33": 91.0, "C44": 33.3, "C55": 22.4, "C66": 35.7, "C15": -10.5, "C25": 0.9, "C35": 9.7, "C46": 1.3}}, "structure": {"cell": {"a": 13.186, "b": 6.044, "c": 6.004, "beta": 116.86}, "sites": [["Mg", "4c", 0.121, 0, 0.8629], ["Sn", "4c", 0.1242, 0.5105, 0.3777], ["As", "2a", 0, 0.2578, 0], ["As", "4c", 0.2502, 0.2579, 0.7533], ["P", "2b", 0, 0.7493, 0.5]], "relaxed_in": "r²SCAN+rVV10", "starting_structure": "a calculated one from the Open Quantum Materials Database"}, "ground_state": {"method": "r²SCAN+rVV10", "program": "dft", "energy_above_hull_meV_per_atom": 2, "magnetic_order": "none"}, "notes_on_the_results": {"notes": ["The longitudinal e is largest in size along (x, y, z) = (−0.78, 0.58, 0.23), at +0.11 C/m². Of that, −0.63 comes from the electrons with the atoms held, and +0.74 from the atoms' shifts.", "A plate's most nearly longitudinal thickness vibration has a coupling k² of up to 0.1%, with the plate's normal along (x, y, z) = (−0.77, 0.59, 0.25). Along it, the static permittivity with the cell held is 11.6, and the stiffness against stretching is 104 GPa. A shear thickness vibration's k² is up to 0.3%, with the normal along (x, y, z) = (−0.95, 0.00, 0.33). Its motion is along (x, y, z) = (0.00, 1.00, 0.00), with an e of 0.10 C/m² in size and a stiffness at zero field of 34.7 GPa. The static permittivity along that normal is 11.8.", "In a film that its substrate holds in the plane, the transverse coefficient e₃₁,f, which is the charge on its faces for a stretch in the plane, is up to 0.13 C/m² in size, with the film's normal along b. With that normal, e₃₁,f is −0.13 C/m² for a stretch along (x, y, z) = (0.25, 0.00, 0.97), against +0.07 for one across that. Of the −0.13, +0.52 comes from the electrons with the atoms held, and −0.65 from the atoms' shifts. The harvesting figure e₃₁,f²/ε is up to 0.2 GPa, with the normal along b, where the film's relative permittivity is 11.3.", "In size, the largest longitudinal d is 1.6 pC/N, along (x, y, z) = (−0.76, 0.62, 0.20). The largest voltage coefficient g of a plate with electrodes on its faces, which is d over the free crystal's permittivity, both along its normal, is 15.7 mV m/N, along (x, y, z) = (−0.75, 0.63, 0.21). The largest shear coefficient of any cut is 2.9 pC/N in size, with the field along (x, y, z) = (−0.95, 0.00, 0.31), and the shear in a plane that contains the field. The hydrostatic coefficient, which is the polarisation that an equal pressure on all sides gives, is 0.3 pC/N in size. For a field along the polar axis, in whichever sense gives the larger result, the least of the three principal strain coefficients is −1.0 pC/N.", "The electrons' and the atoms' parts largely cancel, so e and the figures that follow from it are rough."]}, "run_times": {"this_property": ["r²SCAN+rVV10 finite-difference Γ-point phonons with their ground state (8 atoms, 120 k-points): 88 s on 16 vCPUs (AMD EPYC).", "r²SCAN DFPT permittivity and Born charges with their ground state (8 atoms, 120 k-points, 8×8×8 k-mesh for the density and further k-points of its own for the field's response): 5.4 min on 16 vCPUs (Intel Xeon).", "r²SCAN+rVV10 single point with Berry-phase polarisation, 5 runs (8 atoms, 6×6×6 k-mesh): 76 to 87 s each on 4 vCPUs (AMD EPYC), summing to 6.9 min.", "r²SCAN+rVV10 single point with Berry-phase polarisation, 4 runs (8 atoms, 6×6×6 k-mesh): 28 to 47 s each on 16 vCPUs, summing to 2.3 min.", "Together these used 2.9 vCPU-hours."]}}